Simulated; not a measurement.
{"capacitor": "A film of tetragonal (P4mm) PbTiO₃ (001), 17 cation planes thick, ending in TiO₂, at the polar bulk's lattice, between Cr(001) electrodes", "model": "It's a periodic stack at 0 K, which starts as one domain with abrupt, coherent interfaces, though the search may move their outermost anions. One slab of the electrode joins the film's top to the next image's bottom, which shorts the capacitor. The cell's area is 15.0 Å², each plane has 1 of the film's cations, and the electrodes are strained onto it. All but three planes at each face of the film move sideways as one, so in its middle the octahedra can't tilt, nor the film polarise in its plane. Each electrode is centred on the fourfold axis of a simple perovskite's cell, and the stack is held to whatever symmetry it has.", "method": "Plane-wave PAW DFT in VASP 6.6.1 at 520 eV, with 6 irreducible k-points, Gaussian smearing of 0.15 eV and no spin. For each face the learned potential PET-MAD proposed structures, from the registries that keep a simple perovskite's fourfold axis, at one orientation of the electrode. The whole stack's atoms and its third cell vector were then relaxed in r²SCAN+rVV10, with PET-MAD proposing the steps. Every other method is a single point on that structure. A barrier is the distance from the Fermi level to the film's band edge, extrapolated to its outermost cations along the straight line of the electrostatic potential at its middle's atoms, whose slope is the field. In a polar (001) fluorite that line is fitted with a tail from each face, which falls to 31% a plane, so its field is the one that the middle would have without the faces' distortions. r²SCAN+rVV10's edges are those of a crystal that repeats the film's middle, on a Γ-centred mesh and without spin–orbit coupling. Each other method's edges are those, moved by its difference from r²SCAN+rVV10 in the bulk. r²SCAN+rVV10, PBEsol, LDA and RPBE, whose gaps are too small, are each self-consistent in the whole stack. The values with HSE06's edges keep r²SCAN+rVV10's potential and Fermi level in the stack. HSE06's shift of the bulk's edges is calculated with the PAW file Pb_d, and everything else with Pb_d_GW. The polarisation is the Berry phase of the crystal that repeats the middle, and the displacement field adds the electrons' response to the film's field, by PBEsol's optical permittivity. A layer's offset is null where it lacks a fifth or more of the bulk's anions. A contact is a pair within 1.2 times the sum of its covalent radii, and isn't a bond where anions lie between two metals.", "known_errors": "These ideal interfaces miss our marks against measured ones, which are rough, oxidised and full of defects. Our 52 barriers with HSE06's edges are a mean of 0.6 eV (28%) off, counting three that we couldn't calculate as wholly wrong, and their changes between electrodes 0.47 eV (94%), with 71% of signs right. In GaN the Fermi level always came out too near the valence band, by up to 1.2 eV. In our own tests, HSE06 in the whole stack differed from its edges alone by a mean of 0.15 eV, and by up to 0.7 (25%). An electrode twice as thick moved two stacks' barriers by up to 0.07 eV (3%), and Quantum ESPRESSO matched VASP's PBEsol barriers to a mean of 0.01 eV (under 1%). The barriers' changes on switching also miss our mark. Eight are a mean of 0.7 eV (130%) from measured ones, which is worse than guessing no change. SrRuO₃'s screening length on BaTiO₃ is 2.1 and 3.4 times two measured ones. An electrode twice as thick moved two stacks' changes by 0.05 eV (14 and 10%). Faces of nearly the same energy can have very different barriers, and the search can miss a lower one. Between HfO₂, Hf₀.₅Zr₀.₅O₂ and ZrO₂ on one electrode, beyond the usual shift between those films, 30% of the barriers differed by over 0.25 eV (14% of their mean), and the worst by 2.5 eV, which can reverse the change on switching. So such a difference may come from the face that was found, and not from the film or electrode.", "numerical_checks": "The relaxation took 32 DFT points, and left a largest force of 0.016 eV/Å. A single point with spin ended with moments of up to 2.25 µB, on Cr, and an energy 2.450 eV a cell lower. A finer k-mesh moves PBEsol's barriers by up to 0.077 eV (4.6% of its gap), and the voltage across the film from -0.538 to -0.583 V (by 8%). Spin moves r²SCAN+rVV10's barriers by up to 0.019 eV (1.0% of its gap), and the voltage across the film from -0.653 to -0.620 V (by 5%).", "doubts": ["Some of these results are doubtful; see the notes after them."], "the_film's_bulk": {"lattice": "stress-free", "atoms_in_its_cell": 5, "that_cell's_r²SCAN+rVV10_edges_A": [3.879, 3.879, 4.179], "angles_deg": [90.0, 90.0, 90.0], "gaps_eV": {"r²SCAN+rVV10": 2.04, "PBEsol": 1.7, "LDA": 1.64, "RPBE": 1.78, "TASK": 2.55, "HSE06": 2.94}, "the_polar_phase's_r²SCAN+rVV10_polarisation_across_the_film_uC_per_cm2": 91.8, "its_PBEsol_optical_permittivity": 6.77}, "the_electrodes": {"crystal": "bcc Cr", "face": "Cr(001)", "r²SCAN+rVV10_bulk_a_b_c_A": [2.82, 2.82, 2.82], "principal_strains_to_fit_the_film_percent": [-2.8, -2.8], "atomic_planes": 7, "atoms_in_its_first_plane": {"Cr": 2}}, "on_switching": {"about": "The downward state is the upward one inverted. Each electrode keeps one registry in both polarities, but its bonding can change. The effective screening length is ε₀ times the barrier's change over the displacement field's, and is negative where that bonding outweighs the imperfect screening.", "either_electrode": {"electron_barrier_with_the_polarisation_pointing_away_less_towards_it_eV": {"the_methods_agree_in_sign": "yes", "PBEsol_on_a_finer_k-mesh": 0.58, "r²SCAN+rVV10_with_spin": 0.62}}}, "polarised_upwards": {"outcome": "It stays polar, with 89% of the bulk's polarisation across its middle.", "between_the_outermost_cation_planes_A": 32.81, "barriers_at_the_bottom_and_top_eV": {"HSE06's edges on r²SCAN+rVV10's line-up": {"for_electrons": [0.84], "for_holes": [2.06]}, "r²SCAN+rVV10": {"for_electrons": [0.31, -0.34], "for_holes": [1.68, 2.34]}, "PBEsol": {"for_electrons": [0.21, -0.33], "for_holes": [1.44, 1.98]}, "LDA": {"for_electrons": [0.19, -0.33], "for_holes": [1.4, 1.92]}, "RPBE": {"for_electrons": [0.24, -0.32], "for_holes": [1.49, 2.06]}, "PBEsol_on_a_finer_k-mesh": {"for_electrons": [0.29, -0.29], "for_holes": [1.36, 1.95]}, "r²SCAN+rVV10_with_spin": {"for_electrons": [0.3, -0.32], "for_holes": [1.7, 2.32]}}, "r²SCAN+rVV10_in_the_middle": {"upward_polarisation_of_its_structure_at_no_field_uC_per_cm2": 81.3, "upward_displacement_field_uC_per_cm2": 80.1, "strain_across_the_film_percent": -1.3}, "r²SCAN+rVV10_cation_planes_from_the_bottom": {"height_A": [0.0, 2.21, 4.13, 6.32, 8.26, 10.45, 12.39, 14.58, 16.51, 18.7, 20.64, 22.82, 24.74, 26.9, 28.81, 30.94, 32.81], "cations'_offset_above_their_layer's_anions_A": [0.32, 0.4, 0.3, 0.4, 0.3, 0.4, 0.3, 0.4, 0.3, 0.4, 0.3, 0.39, 0.28, 0.35, 0.25, 0.31, 0.17], "that_offset_in_the_bulk_A": [0.34, 0.47, 0.34, 0.47, 0.34, 0.47, 0.34, 0.47, 0.34, 0.47, 0.34, 0.47, 0.34, 0.47, 0.34, 0.47, 0.34], "states_at_the_Fermi_level_per_eV_and_cation": [0.23, 0.0041, 0.0052, 0.00012, 0.00095, 0.00012, 0.008, 0.00057, 0.054, 0.0018, 0.19, 0.0037, 0.4, 0.0075, 0.54, 0.073, 0.4], "cations'_mean_Bader_charge_e": [2.16, 1.43, 2.3, 1.43, 2.3, 1.43, 2.3, 1.43, 2.29, 1.43, 2.29, 1.43, 2.29, 1.43, 2.28, 1.44, 1.81]}, "r²SCAN+rVV10_interfaces": {"bottom": {"outermost_cations_to_the_electrode's_first_plane_A": 2.19, "that_plane's_buckling_A": 0.0, "outermost_non-metals'_heights_beyond_those_cations_A": {"O": [0.32, 0.32]}, "contacts_from_the_film_to_the_electrode": [{"pair": "O–Cr", "per_nm2": 13.3, "shortest_and_mean_A": [1.87, 1.87]}, {"pair": "Ti–Cr", "per_nm2": 33.2, "shortest_and_mean_A": [2.92, 3.04]}], "Bader_charge_of_the_electrode's_nearer_half_e_per_nm2": 3.96, "outermost_non-metals'_mean_Bader_charges_e": {"O": -1.23}, "search": "Of 4 structures relaxed on PET-MAD, no other was distinct and low enough to try in DFT."}, "top": {"outermost_cations_to_the_electrode's_first_plane_A": 1.77, "that_plane's_buckling_A": 0.0, "outermost_non-metals'_heights_beyond_those_cations_A": {"O": [-0.17, -0.17]}, "contacts_from_the_film_to_the_electrode": [{"pair": "O–Cr", "per_nm2": 13.3, "shortest_and_mean_A": [1.94, 1.94]}, {"pair": "Ti–Cr", "per_nm2": 33.2, "shortest_and_mean_A": [2.63, 2.72]}], "Bader_charge_of_the_electrode's_nearer_half_e_per_nm2": 2.17, "outermost_non-metals'_mean_Bader_charges_e": {"O": -1.27}, "search": "Of 4 structures relaxed on PET-MAD, no other was distinct and low enough to try in DFT."}}, "r²SCAN+rVV10_structure": {"formula": "Ti9O26Pb8Cr14", "cell_A": [[3.879, 0.0, 0.0], [0.0, 3.879, 0.0], [0.0, 0.0, 45.25]], "atoms_x_y_z_A": "Cr 0.00 1.94 -5.01; Cr 1.94 0.00 -5.01; Cr 0.00 0.00 -3.58; Cr 1.94 1.94 -3.53; Cr 0.00 1.94 -2.19; Cr 1.94 0.00 -2.19; O 1.94 0.00 -0.32; O 0.00 1.94 -0.32; Ti 1.94 1.94 0.00; O 1.94 1.94 1.81; Pb 0.00 0.00 2.21; O 1.94 0.00 3.83; O 0.00 1.94 3.83; Ti 1.94 1.94 4.13; O 1.94 1.94 5.92; Pb 0.00 0.00 6.32; O 1.94 0.00 7.96; O 0.00 1.94 7.96; Ti 1.94 1.94 8.26; O 1.94 1.94 10.04; Pb 0.00 0.00 10.45; O 1.94 0.00 12.08; O 0.00 1.94 12.08; Ti 1.94 1.94 12.39; O 1.94 1.94 14.17; Pb 0.00 0.00 14.58; O 1.94 0.00 16.21; O 0.00 1.94 16.21; Ti 1.94 1.94 16.51; O 1.94 1.94 18.30; Pb 0.00 0.00 18.70; O 1.94 0.00 20.34; O 0.00 1.94 20.34; Ti 1.94 1.94 20.64; O 1.94 1.94 22.43; Pb 0.00 0.00 22.82; O 1.94 0.00 24.46; O 0.00 1.94 24.46; Ti 1.94 1.94 24.74; O 1.94 1.94 26.55; Pb 0.00 0.00 26.90; O 1.94 0.00 28.56; O 0.00 1.94 28.56; Ti 1.94 1.94 28.81; O 1.94 1.94 30.63; Pb 0.00 0.00 30.94; O 1.94 0.00 32.64; O 0.00 1.94 32.64; Ti 1.94 1.94 32.81; Cr 0.00 1.94 34.58; Cr 1.94 0.00 34.58; Cr 1.94 1.94 35.92; Cr 0.00 0.00 35.92; Cr 0.00 1.94 37.39; Cr 1.94 0.00 37.39; Cr 0.00 0.00 38.80; Cr 1.94 1.94 38.82"}}, "notes_on_the_results": {"doubts": ["In this stack, in r²SCAN+rVV10 a band edge at a face is past the Fermi level, so carriers have spilled into the film and fill its middle. "]}, "run_times": ["r²SCAN+rVV10 relaxation of the film's bulk crystal in VASP (5 atoms): 538 s on 32 vCPUs (AMD EPYC).", "r²SCAN+rVV10, PBEsol, LDA, RPBE, TASK band edges of the film's bulk crystal in VASP (5 atoms): 48 s on 32 vCPUs (AMD EPYC).", "r²SCAN+rVV10, HSE06 band edges of the film's bulk crystal in VASP (5 atoms): 689 s on 32 vCPUs (AMD EPYC).", "r²SCAN+rVV10 Berry phases and PBEsol optical permittivity of the film's bulk crystal in VASP (5 atoms): 880 s on 32 vCPUs (AMD EPYC).", "r²SCAN+rVV10 relaxation of an electrode's bulk crystal in VASP (2 atoms): 142 s on 16 vCPUs (AMD EPYC).", "search for an interface's structure with the learned potential PET-MAD, 2 runs (32 atoms): 41 to 44 s each on 8 vCPUs (Intel Xeon).", "first relaxation of a capacitor with the learned potential PET-MAD (57 atoms): 16 s on 8 vCPUs (Intel Xeon).", "r²SCAN+rVV10 relaxation of a capacitor in VASP, with steps from PET-MAD, 4 runs (57 atoms): 1,750 to 3,630 s each on 32 vCPUs (AMD EPYC).", "r²SCAN+rVV10 single point of a capacitor in VASP, with Bader charges by critic2, 3 runs (57 atoms): 443 to 528 s each on 32 vCPUs (AMD EPYC).", "PBEsol, LDA, RPBE single points of a capacitor in VASP (57 atoms): 385 s on 32 vCPUs (Intel Xeon).", "PBEsol single point of a capacitor in VASP (57 atoms): 500 s on 32 vCPUs (Intel Xeon).", "r²SCAN+rVV10 single point of a capacitor with spin in VASP (57 atoms): 1,716 s on 32 vCPUs (AMD EPYC).", "single points of a capacitor in VASP, with no result: 791 s on 32 vCPUs (AMD EPYC).", "r²SCAN+rVV10 band edges and Berry phase of a crystal that repeats the film's middle in VASP (5 atoms): 171 s on 32 vCPUs (AMD EPYC)."]}